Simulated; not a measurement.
{"formula": "C11H10N2O2", "space_group": "P2_1", "property": "band gap", "method": {"name": "HSE06, without phonons or spin–orbit coupling, but for the values that name the coupling", "program": "dft", "known_error": "In our tests on crystals of molecules or rare-gas atoms, HSE06's gap was 2 to 4.6 eV narrower than our G₀W₀'s and 3.8 narrower than one measured band gap, though 0.3 above one edge of absorption."}, "notes": ["HSE06's band edges were sought on its k-mesh, at points where the ground state's bands lie at or near their edges, and where its own levels pointed to a narrower gap. So a place that symmetry doesn't fix is usually taken from those bands, and is only rough.", "Coordinates of k are in the reciprocal axes of the conventional cell."], "structure": {"cell": {"a": 6.192, "b": 6.836, "c": 10.857, "beta": 99.99}, "sites": [["C", "2a", 0.0401, 0, 0.1582], ["C", "2a", 0.0192, 0.8474, 0.8514], ["C", "2a", 0.1482, 0.2467, 0.4487], ["C", "2a", 0.1623, 0.4592, 0.9055], ["C", "2a", 0.1595, 0.2423, 0.5778], ["C", "2a", 0.3319, 0.2178, 0.2574], ["C", "2a", 0.3055, 0.618, 0.9491], ["C", "2a", 0.335, 0.2127, 0.3966], ["C", "2a", 0.3581, 0.2053, 0.6559], ["C", "2a", 0.4545, 0.6735, 0.3959], ["C", "2a", 0.4665, 0.6764, 0.5247], ["H", "2a", -0.0072, 0.2787, 0.3892], ["H", "2a", 0.0127, 0.2679, 0.6172], ["H", "2a", 0.1561, 0.8852, 0.1921], ["H", "2a", 0.2158, 0.3107, 0.9257], ["H", "2a", 0.3004, 0.6391, 0.3359], ["H", "2a", 0.329, 0.9176, 0.9444], ["H", "2a", 0.3211, 0.6452, 0.5646], ["H", "2a", 0.3908, 0.3586, 0.229], ["H", "2a", 0.4393, 0.1038, 0.2316], ["H", "2a", 0.3666, 0.1992, 0.7565], ["O", "2a", 0.04, 0.5155, 0.1737], ["O", "2a", 0.4935, 0.6051, 0.0108], ["N", "2a", 0.1144, 0.1862, 0.1833], ["N", "2a", 0.2232, 0.8022, 0.9164]], "relaxed_in": "r²SCAN+rVV10", "starting_structure": "a measured one from the Crystallography Open Database"}, "values": {"band_gap_eV": 4.38, "gap_type": "direct", "valence_top_at": "near k = (0.14, 0, 0.05)", "conduction_bottom_at": "near k = (0.14, 0, 0.05)", "least_direct_gap_eV": 4.38, "band_gap_with_spin_orbit_eV": 4.38}, "ground_state": {"method": "r²SCAN+rVV10", "program": "dft", "energy_above_hull_meV_per_atom": 171, "band_gap_eV": 3.62, "magnetic_order": "none"}, "notes_on_the_results": {"notes": ["Spin–orbit coupling doesn't change the gap in r²SCAN on this structure, and so is taken not to change HSE06's.", "The remaining notes are on the crystal's structure and ground state.", "Its volume ends 7% smaller than in the measured structure from which it began. The calculation leaves out thermal and zero-point expansion."]}, "run_times": {"this_property": ["HSE06 single point with band energies (50 atoms, 12 k-points, bands at 9 k-points): 35 s on 16 vCPUs (Intel Xeon).", "r²SCAN single point, 2 runs (50 atoms): 8 s (24 k-points) and 13 s (90 k-points) on 16 vCPUs (AMD EPYC).", "r²SCAN single point with band energies, 3 runs (50 atoms, 24 k-points): from 9 s (bands at 23 k-points) to 36 s (bands at 75 k-points) on 16 vCPUs, summing to 56 s.", "r²SCAN+SOC single point with band energies (50 atoms, 24 k-points, with a search for the band edges over many further k-points): 2.5 min on 16 vCPUs (Intel Xeon).", "Together these used 70 vCPU-minutes.", "Of these, the runs added for a study of the band edges with spin–orbit coupling (methods run: r²SCAN, r²SCAN+SOC) used 61 vCPU-minutes.", "A calculation may also rest on runs that weren't added for it."]}}